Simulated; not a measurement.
{"formula": "In2GaBi", "space_group": "P2_1/m", "property": "relaxed structure and formation energy", "method": {"name": "r²SCAN+rVV10", "program": "dft"}, "notes": ["The values with spin–orbit coupling rest on a further run, with no atom moved. All the others leave it out.", "The hull is built from a list of measured and predicted phases of these elements, in the same method. Most of those were relaxed by a learned potential and then loosely by DFT, which in a few left the potential's cell as it was.", "Without spin–orbit coupling, which lowers free atoms of Tl, Pb, Bi and Po, the cohesive energy is too high.", "The states at the Fermi level are averaged over about 0.1 eV.", "The formation energy is relative to fcc In, α-Ga and rhombohedral Bi.", "Our list of phases has no other structure of this formula, so none was compared."], "values": {"formation_energy_eV_per_atom": 0.081, "energy_above_hull_meV_per_atom": 101, "cohesive_energy_eV_per_atom": 2.64, "band_gap_eV": 0.0, "states_at_fermi_level_per_eV_per_atom": 0.42, "unenhanced_sommerfeld_coefficient_mJ_per_K2_per_mol_of_atoms": 1.0, "density_g_per_cm3": 8.12, "volume_Å3_per_atom": 25.99, "magnetic_order": "none", "formation_energy_with_spin_orbit_eV_per_atom": 0.079, "band_gap_with_spin_orbit_eV": 0.0, "states_at_fermi_level_with_spin_orbit_per_eV_per_atom": 0.4, "dimensions_of_bonding": 3, "is_polar": false, "nearest_neighbours_Å": {"Ga–Bi": 2.98, "In–Ga": 3.02}, "neighbours": {"In": "3 Ga (1 at 3.02, 1 at 3.03 and 1 at 3.24 Å), 4 In at 3.10 to 3.69 Å and 3 Bi (1 at 3.24, 1 at 3.42 and 1 at 3.66 Å)", "Ga": "3 Bi (2 at 2.98 and 1 at 3.04 Å) and 6 In (2 at 3.02, 2 at 3.03 and 2 at 3.24 Å)", "Bi": "3 Ga (2 at 2.98 and 1 at 3.04 Å) and 6 In (2 at 3.24, 2 at 3.42 and 2 at 3.66 Å)"}, "lowest_mixture_of_other_formulas": [{"formula": "InBi", "space_group": "F-43m", "share_of_atoms": 0.5, "formation_energy_eV_per_atom": -0.04, "structure_is_from": "the Materials Project"}, {"formula": "Ga", "share_of_atoms": 0.25}, {"formula": "In", "share_of_atoms": 0.25}], "energy_above_that_mixture_meV_per_atom": 101}, "structure": {"cell": {"a": 4.342, "b": 9.453, "c": 5.402, "beta": 110.32}, "sites": [["In", "4f", 0.1689, 0.0549, 0.2861], ["Ga", "2e", 0.8152, 0.25, 0.5445], ["Bi", "2e", 0.489, 0.25, 0.9466]], "relaxed_in": "r²SCAN+rVV10", "before_relaxation": {"source": "a calculated one from the Alexandria database", "space_group": "P2_1/m", "cell": {"a": 4.435, "b": 9.552, "c": 5.517, "beta": 110.66}, "sites": [["In", "4f", 0.172, 0.0576, 0.285], ["Ga", "2e", 0.8156, 0.25, 0.5458], ["Bi", "2e", 0.4942, 0.25, 0.9426]]}}, "notes_on_the_results": {"notes": ["DFT reaches this structure both by itself and after a learned potential has taken the relaxation's first steps. No distortion of lower symmetry was looked for, except any that an order of spins or orbitals brings, so the crystal may be unstable against one.", "The InBi in the mixture lies 13 meV per atom below a measured form, which is in space group P4/nmm (COD 9008957).", "No lower state came from starting with parallel or opposed spins."], "on_the_method": {"known_error": "On compounds with a large volume per atom in our tests, it missed measured formation enthalpies by 0.06 eV per atom and volumes by 1.7% on average. Its competing phases and elements may have used any of our builds. Put on one zero, their energies agreed within 0.13 meV per atom in nine of ten, but about one magnetic run in fifty ended in another state."}}, "run_times": {"relaxation_and_ground_state": ["The learned potential PET-MAD, first guess at the structure, which DFT may not use (8 atoms): 29 s on 4 vCPUs (AMD EPYC).", "r²SCAN+rVV10 single point, 5 runs (8 atoms): from 11 s to 16 s (both of those: 168 k-points, light settings) on 4 vCPUs (Intel Xeon), summing to 67 s.", "r²SCAN+rVV10 single point, 7 runs (spin-polarised, light settings): from 9 s (8 atoms, 180 k-points) to 16 s (16 atoms, 84 k-points) on 16 vCPUs (Intel Xeon), summing to 91 s.", "r²SCAN+rVV10 relaxation, 6 runs (8 atoms): from 9 s (90 k-points, 7 steps) to 82 s (432 k-points, 14 steps) on 16 vCPUs (Intel Xeon), summing to 4.2 min.", "r²SCAN+rVV10 single point with band energies (8 atoms, 210 k-points, bands at 318 k-points): 21 s on 16 vCPUs (Intel Xeon).", "r²SCAN+rVV10 single point with density of states (8 atoms, 105 k-points, 840-point k-mesh for the density of states): 11 s on 16 vCPUs (Intel Xeon).", "r²SCAN+rVV10+SOC single point with density of states (8 atoms, 105 k-points, 840-point k-mesh for the density of states): 52 s on 16 vCPUs (Intel Xeon).", "Together these used 2.0 vCPU-hours."]}}